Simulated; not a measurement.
{"formula": "K2GaCl4F", "space_group": "P4/mmm", "property": "band gap", "method": {"name": "HSE06, without phonons or spin–orbit coupling, but for the values that name the coupling", "program": "dft"}, "values": {"band_gap_eV": 4.81, "gap_type": "indirect", "valence_top_at": "Z", "conduction_bottom_at": "Γ", "least_direct_gap_eV": 4.95, "least_direct_gap_at": "Γ", "band_gap_with_spin_orbit_eV": 4.81}, "structure": {"cell": {"a": 7.043, "c": 3.965}, "sites": [["K", "2e", 0, 0.5, 0.5], ["Ga", "1a", 0, 0, 0], ["Cl", "4j", 0.2347, 0.2347, 0], ["F", "1b", 0, 0, 0.5]], "relaxed_in": "r²SCAN+rVV10", "starting_structure": "a calculated one, made by putting other elements into a structure from the Materials Project or the Crystallography Open Database and relaxing it with the learned potential PET-OMat"}, "ground_state": {"method": "r²SCAN+rVV10", "program": "dft", "energy_above_hull_meV_per_atom": 10, "band_gap_eV": 3.88, "magnetic_order": "none"}, "notes_on_the_results": {"notes": ["Spin–orbit coupling doesn't change the gap in r²SCAN on this structure, and so is taken not to change HSE06's."], "on_the_method": {"known_error": "In our tests on ten ionic halides to which it gave 4 to 6 eV, HSE06 was 1.1 to 2.6 eV narrower than the measured band gap."}}, "run_times": {"this_property": ["HSE06 single point with band energies (8 atoms, 45 k-points, bands at 3 k-points): 6 s on 16 vCPUs (AMD EPYC).", "r²SCAN single point, 2 runs (8 atoms): 6 s (48 k-points) and 14 s (192 k-points) on 4 vCPUs (Intel Xeon).", "r²SCAN single point with band energies, 2 runs (8 atoms, 48 k-points): 10 s (bands at 53 k-points) and 15 s (bands at 12 k-points) on 4 vCPUs (Intel Xeon).", "r²SCAN+SOC single point with band energies (8 atoms, 48 k-points, with a search for the band edges over many further k-points): 11 s on 16 vCPUs (Intel Xeon).", "Together these used 7.5 vCPU-minutes.", "Of these, the runs added for a study of the band edges with spin–orbit coupling (methods run: r²SCAN, r²SCAN+SOC) used 5.9 vCPU-minutes.", "A calculation may also rest on runs that weren't added for it."]}}